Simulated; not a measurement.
{"material": "amorphous SiO₂/largely crystalline HfO₂ with an oxide layer of 75% Sn and 25% Ge", "family": "dipole layers between amorphous silica and largely crystalline hafnia", "design": {"dopant": "Sn", "codopant": "Ge", "share": 25}, "added_cations_1e14_per_cm2": {"Ge": 1.81, "Sn": 5.44}, "method": "Learned potentials made this structure. NEP89 quenched the two films, and PET-MAD relaxed them, and then, with every mass set to 25 u, melted the middle of the stack at 5000 K, held it at 3200 K for 4.5 ps, cooled it to 1400 K in 9 ps and then to 100 K, and relaxed it. r²SCAN at 500 eV (PAW, Γ point, dipole correction) then relaxed it for up to 12 steps, towards 0.12 eV/Å. Atoms tagged 0 stayed where the potentials put them, and those tagged 2 moved as one body. The undoped stacks' and crystalline oxides' values were calculated beforehand in the DFT code, with the same PAW files. A threshold shift is the vacuum step of a blank, which is the same stack with a layer of HfO₂, less this stack's.", "check_against_measurements": "This method missed its check: for six elements, differences between mean shifts were 0.32 V off, where 0.25 was allowed and predicting no change gives 0.44. That supports a large change's direction, and not its size. The other quantities are unchecked. No measured shift was compared for Ge. No measured shift was compared for Sn.", "limits": "There is no silicon channel, gate metal or fixed charge, and the layer was put at the interface by hand. The potentials have no explicit long-range electrostatics. PET-MAD's energies favour large dipoles more than r²SCAN's do, so it probably exaggerates differences between layers. The slab's free faces can set its gap. The melt's height is fixed by an assumed volume for each oxide, which the added thickness mostly repeats.", "note": "This is one small glass. Its step scatters from glass to glass by 0.6 to 1.2 V, depending on the layer, so only the mean of many is a prediction. A state's shares are as the DFT code divides it among the atoms, and another division would give other shares.", "zero_of_the_shifts": "The blank only adds HfO₂ to HfO₂, which should shift nothing, yet its vacuum step lies 0.26 ± 0.05 V from that of the stack with no layer, for an unknown cause. So the zero of these shifts is unsure by about that much, and those from the blank were mostly more negative than the measured ones.", "threshold_shift_of_all_cells_V": {"mean": 0.03, "standard_error": 0.074, "cells": 123, "mean_from_the_stack_with_no_layer": 0.295}, "r2SCAN": {"vacuum_step_hafnia_less_silica_eV": -1.199, "slab_gap_eV": 2.176, "highest_filled_state_shares": {"Si": 0.0, "O": 0.95, "Hf": 0.04, "Sn": 0.0, "Ge": 0.0}, "lowest_empty_state_shares": {"Si": 0.01, "O": 0.51, "Hf": 0.04, "Sn": 0.44, "Ge": 0.0}, "threshold_shift_V": -0.406, "largest_force_left_eV_per_angstrom": 0.123, "dopants": {"Ge": {"effective_coordination_number": 4.47, "oxygen_bond_angstrom": 1.77, "share_of_its_oxygens_on_Si": 0.12, "share_of_its_oxygens_on_Hf": 0.75}, "Sn": {"effective_coordination_number": 4.78, "oxygen_bond_angstrom": 2.024, "share_of_its_oxygens_on_Si": 0.33, "share_of_its_oxygens_on_Hf": 0.67}}, "Si_O_Si_bridges": 44, "oxygens_on_one_Si": 8, "O_O_bonds": 0}, "structure_from_the_learned_potentials": {"cell_angstrom": [10.5, 10.5, 30.0], "elements": "Si Si O O Si O O Si O Si Si Si O O O O Si Si O O O O Si O O O O O Si O Si O O O O O Si O Si O Si O O O O O O O O O Si O Si Si Si Si O Si O O O O O Si Si O O O O O O Si O Hf O Hf O O O O O O O O O Hf O Hf Hf O O O O O O Hf Hf O Hf Hf O O O O O O Hf Hf O Hf Hf Hf O O Hf O Hf O O Hf O Hf O O Hf Hf O Hf O O O O O O Hf O O O O Hf O Hf O O Sn O O O O O Ge O Sn O O Sn O Ge O O O O Sn O O O Sn Sn", "tags": "011000010001101000101101010110100101011010111000000101110001111011010101222121111121211212211212111121122221112122212222222212112221112211221111111111111111111111111111", "positions_angstrom": [[4.136, 7.156, 6.682], [6.609, 9.405, 12.281], [7.899, 3.156, 11.92], [8.192, 3.64, 9.001], [0.783, 10.255, 6.334], [3.46, 0.611, 9.366], [5.888, 6.121, 8.901], [1.844, 5.27, 11.335], [10.328, 5.417, 8.279], [1.398, 2.364, 6.828], [1.23, 7.497, 6.253], [4.408, 6.327, 12.0], [7.5, 8.176, 11.512], [1.045, 3.868, 6.404], [3.071, 6.785, 16.483], [9.166, 0.664, 9.199], [3.33, 0.616, 7.759], [4.938, 7.411, 9.298], [5.094, 9.01, 12.644], [4.761, 0.127, 7.22], [5.511, 1.735, 13.328], [5.448, 5.408, 15.928], [5.347, 4.935, 7.879], [2.445, 9.434, 11.475], [4.253, 4.158, 8.788], [7.316, 9.945, 13.649], [7.31, 9.97, 7.435], [1.326, 6.219, 10.133], [8.681, 7.049, 11.204], [4.71, 5.647, 6.563], [8.596, 3.838, 10.576], [0.608, 2.029, 8.209], [0.932, 1.259, 5.699], [1.096, 0.949, 10.511], [3.703, 7.352, 8.241], [5.007, 4.985, 11.294], [5.804, 9.42, 7.504], [5.168, 2.566, 10.664], [5.29, 5.109, 14.345], [8.168, 1.87, 7.054], [10.432, 1.651, 9.637], [9.794, 10.191, 6.931], [7.937, 2.255, 14.652], [6.333, 0.239, 11.287], [0.645, 4.824, 12.304], [0.265, 6.257, 5.81], [1.03, 7.616, 7.883], [5.348, 8.243, 6.436], [2.071, 10.156, 7.353], [5.714, 8.797, 9.007], [7.937, 3.423, 7.427], [9.995, 2.967, 10.49], [8.584, 0.428, 7.678], [2.581, 0.321, 10.721], [4.256, 3.879, 10.394], [10.206, 5.629, 13.367], [6.418, 3.913, 7.25], [10.377, 4.962, 6.717], [2.784, 7.264, 5.826], [4.55, 7.415, 10.823], [9.517, 6.895, 12.586], [8.397, 5.45, 10.832], [6.635, 4.39, 13.892], [0.256, 6.779, 9.048], [5.276, 1.387, 11.765], [5.141, 6.455, 13.433], [2.973, 2.084, 7.129], [9.565, 7.528, 9.878], [0.846, 8.879, 5.483], [9.181, 4.455, 13.839], [8.918, 4.305, 6.472], [7.906, 3.502, 13.539], [3.645, 0.286, 24.453], [10.265, 7.284, 22.989], [6.131, 2.034, 22.689], [8.545, 5.479, 20.446], [6.129, 5.533, 22.696], [7.575, 3.573, 20.397], [1.849, 8.903, 18.864], [4.004, 4.19, 13.991], [2.302, 0.341, 20.432], [2.35, 3.321, 19.9], [0.88, 9.032, 22.697], [2.208, 1.386, 17.699], [0.877, 5.535, 22.702], [0.67, 7.211, 19.146], [9.899, 0.27, 20.964], [2.352, 2.035, 24.081], [6.095, 3.773, 19.063], [8.894, 3.783, 24.458], [8.854, 2.039, 22.494], [9.832, 9.038, 18.846], [7.753, 0.732, 19.71], [3.607, 2.041, 22.497], [4.351, 5.018, 18.512], [10.265, 3.784, 22.986], [1.293, 3.379, 18.012], [6.819, 5.684, 19.191], [0.601, 0.033, 18.112], [9.119, 2.11, 20.399], [6.13, 9.033, 22.694], [2.347, 7.108, 20.47], [5.084, 1.984, 18.954], [3.606, 9.032, 22.5], [3.643, 3.784, 24.456], [8.852, 5.533, 22.501], [2.351, 5.533, 24.086], [3.31, 9.099, 20.242], [2.6, 0.924, 14.516], [8.632, 9.182, 20.369], [2.351, 9.032, 24.084], [3.374, 0.058, 16.614], [8.894, 0.286, 24.448], [8.892, 7.284, 24.459], [7.6, 9.032, 24.082], [10.058, 7.299, 20.877], [10.268, 0.284, 22.981], [6.452, 3.783, 24.507], [3.602, 5.533, 22.499], [7.602, 2.035, 24.078], [3.642, 7.283, 24.454], [5.018, 0.284, 22.983], [6.455, 0.286, 24.507], [1.202, 3.782, 24.513], [3.138, 5.238, 20.197], [7.6, 5.532, 24.084], [0.205, 7.19, 17.098], [3.607, 1.81, 20.405], [1.205, 0.285, 24.507], [1.202, 7.286, 24.517], [6.452, 7.284, 24.51], [10.033, 3.699, 16.885], [4.856, 0.136, 20.861], [10.019, 3.898, 20.922], [5.014, 3.784, 22.982], [8.854, 9.03, 22.499], [4.74, 3.834, 20.833], [4.835, 7.406, 20.667], [0.88, 2.036, 22.694], [5.015, 7.282, 22.983], [4.617, 9.814, 15.132], [1.546, 7.61, 15.646], [7.579, 7.346, 20.764], [9.522, 5.803, 18.809], [3.335, 2.694, 15.021], [10.445, 1.942, 18.885], [7.074, 0.549, 16.746], [7.341, 3.166, 17.659], [2.232, 8.433, 14.038], [0.418, 6.194, 14.673], [6.206, 7.354, 19.531], [4.307, 9.925, 18.315], [8.669, 2.137, 16.625], [5.381, 7.48, 17.915], [9.909, 0.642, 16.642], [9.189, 5.725, 16.736], [3.636, 1.005, 11.854], [4.514, 6.197, 17.174], [2.669, 3.942, 10.804], [1.66, 9.554, 16.469], [2.34, 3.69, 16.369], [6.896, 8.994, 19.189], [6.214, 0.616, 14.893], [2.83, 6.161, 12.242], [4.734, 1.722, 16.061], [1.618, 5.347, 18.77], [6.138, 0.276, 18.609], [3.379, 9.78, 13.32]]}, "structure_after_r2SCAN": {"cell_angstrom": [10.5, 10.5, 30.0], "elements": "Si Si O O Si O O Si O Si Si Si O O O O Si Si O O O O Si O O O O O Si O Si O O O O O Si O Si O Si O O O O O O O O O Si O Si Si Si Si O Si O O O O O Si Si O O O O O O Si O Hf O Hf O O O O O O O O O Hf O Hf Hf O O O O O O Hf Hf O Hf Hf O O O O O O Hf Hf O Hf Hf Hf O O Hf O Hf O O Hf O Hf O O Hf Hf O Hf O O O O O O Hf O O O O Hf O Hf O O Sn O O O O O Ge O Sn O O Sn O Ge O O O O Sn O O O Sn Sn", "tags": "011000010001101000101101010110100101011010111000000101110001111011010101222121111121211212211212111121122221112122212222222212112221112211221111111111111111111111111111", "positions_angstrom": [[4.136, 7.156, 6.682], [6.642, 9.328, 12.191], [7.984, 3.022, 11.85], [8.192, 3.64, 9.001], [0.783, 10.255, 6.334], [3.46, 0.611, 9.366], [5.888, 6.121, 8.901], [1.836, 5.181, 11.284], [10.328, 5.417, 8.279], [1.398, 2.364, 6.828], [1.23, 7.497, 6.253], [4.393, 6.239, 11.965], [7.509, 8.077, 11.479], [1.045, 3.868, 6.404], [3.228, 6.547, 16.247], [9.166, 0.664, 9.199], [3.33, 0.616, 7.759], [4.938, 7.411, 9.298], [5.133, 8.93, 12.551], [4.761, 0.127, 7.22], [5.495, 1.61, 13.292], [5.584, 5.124, 15.79], [5.347, 4.935, 7.879], [2.456, 9.366, 11.376], [4.253, 4.158, 8.788], [7.383, 9.821, 13.555], [7.31, 9.97, 7.435], [1.317, 6.177, 10.133], [8.712, 6.991, 11.207], [4.71, 5.647, 6.563], [8.65, 3.79, 10.542], [0.608, 2.029, 8.209], [0.932, 1.259, 5.699], [1.084, 0.907, 10.513], [3.703, 7.352, 8.241], [5.01, 4.908, 11.268], [5.804, 9.42, 7.504], [5.174, 2.503, 10.63], [5.316, 4.94, 14.203], [8.168, 1.87, 7.054], [10.446, 1.628, 9.622], [9.794, 10.191, 6.931], [7.996, 2.074, 14.527], [6.362, 0.185, 11.234], [0.628, 4.72, 12.259], [0.265, 6.257, 5.81], [1.03, 7.616, 7.883], [5.348, 8.243, 6.436], [2.071, 10.156, 7.353], [5.714, 8.797, 9.007], [7.937, 3.423, 7.427], [10.066, 2.976, 10.445], [8.584, 0.428, 7.678], [2.566, 0.283, 10.681], [4.253, 3.812, 10.366], [10.171, 5.49, 13.292], [6.418, 3.913, 7.25], [10.377, 4.962, 6.717], [2.784, 7.264, 5.826], [4.505, 7.344, 10.811], [9.546, 6.83, 12.615], [8.456, 5.386, 10.878], [6.611, 4.187, 13.686], [0.256, 6.779, 9.048], [5.278, 1.306, 11.705], [5.15, 6.345, 13.396], [2.973, 2.084, 7.129], [9.58, 7.507, 9.904], [0.846, 8.879, 5.483], [9.127, 4.381, 13.861], [8.918, 4.305, 6.472], [7.925, 3.336, 13.455], [3.91, -0.004, 24.178], [10.53, 6.994, 22.714], [6.396, 1.745, 22.414], [8.744, 5.198, 20.185], [6.394, 5.244, 22.422], [7.754, 3.302, 20.163], [1.987, 8.696, 18.717], [3.985, 4.075, 13.872], [2.587, 0.03, 20.381], [2.522, 3.059, 19.746], [1.145, 8.742, 22.422], [2.386, 1.095, 17.73], [1.143, 5.245, 22.428], [0.898, 6.986, 18.97], [10.171, -0.005, 20.632], [2.617, 1.745, 23.806], [6.273, 3.517, 18.824], [9.159, 3.493, 24.183], [9.12, 1.75, 22.219], [9.975, 8.718, 18.595], [7.951, 0.425, 19.527], [3.872, 1.752, 22.222], [4.467, 4.735, 18.3], [10.53, 3.494, 22.711], [1.52, 3.008, 17.92], [6.98, 5.409, 18.962], [0.678, -0.257, 17.948], [9.287, 1.851, 20.173], [6.395, 8.743, 22.419], [2.584, 6.82, 20.189], [5.258, 1.732, 18.687], [3.871, 8.742, 22.226], [3.908, 3.494, 24.181], [9.117, 5.243, 22.226], [2.616, 5.243, 23.811], [3.536, 8.808, 20.044], [2.65, 0.731, 14.413], [8.803, 8.934, 20.136], [2.616, 8.743, 23.81], [3.544, -0.122, 16.529], [9.159, -0.003, 24.173], [9.157, 6.994, 24.184], [7.865, 8.743, 23.807], [10.283, 6.928, 20.604], [10.533, -0.005, 22.706], [6.718, 3.493, 24.232], [3.867, 5.243, 22.224], [7.867, 1.745, 23.803], [3.907, 6.993, 24.179], [5.283, -0.005, 22.708], [6.72, -0.004, 24.232], [1.467, 3.493, 24.238], [3.336, 4.947, 20.021], [7.865, 5.243, 23.809], [0.415, 7.057, 16.883], [3.798, 1.531, 20.166], [1.47, -0.005, 24.232], [1.467, 6.996, 24.242], [6.717, 6.995, 24.235], [10.266, 3.351, 16.545], [5.166, -0.136, 20.53], [10.233, 3.629, 20.592], [5.279, 3.494, 22.707], [9.119, 8.74, 22.224], [4.944, 3.559, 20.562], [5.068, 7.136, 20.456], [1.145, 1.746, 22.419], [5.28, 6.992, 22.708], [4.68, 9.612, 15.011], [1.789, 7.524, 15.444], [7.814, 7.067, 20.51], [9.597, 5.58, 18.413], [3.478, 2.474, 14.819], [10.513, 1.691, 18.557], [7.162, 0.307, 16.622], [7.596, 2.957, 17.45], [2.284, 8.222, 13.763], [0.415, 5.93, 14.686], [6.414, 7.081, 19.301], [4.45, 9.629, 18.15], [8.758, 1.765, 16.448], [5.49, 7.229, 17.739], [10.055, 0.334, 16.392], [10.178, 5.28, 16.556], [3.641, 0.937, 11.821], [4.646, 5.942, 17.004], [2.66, 3.855, 10.765], [1.838, 9.347, 16.312], [2.468, 3.375, 16.233], [7.105, 8.705, 18.92], [6.269, 0.424, 14.794], [2.824, 6.026, 12.231], [4.828, 1.538, 15.942], [1.702, 5.058, 18.498], [6.263, -0.018, 18.551], [3.412, 9.673, 13.191]]}, "run_times": ["melt and quench of 2 cells with the learned potential PET-MAD, 64 runs (168 atoms): 3,478 to 8,667 s each on 4 vCPUs (AMD EPYC).", "r²SCAN relaxation, 128 runs (168 atoms): 98 to 833 s each on 16 vCPUs (AMD EPYC, Intel Xeon).", "HSE06 single point, 4 runs (168 atoms): 520 to 907 s each on 16 vCPUs (AMD EPYC, Intel Xeon)."]}